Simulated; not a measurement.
{"formula": "SrNi3(CO3)4", "space_group": "R32", "property": "refractive index and optical absorption", "method": {"name": "r²SCAN+U by independent particles, moved to HSE06's gap, without excitons, local fields, phonons or spin–orbit coupling", "program": "dft", "known_error": "We have no test on magnets, and in our tests on 54 other crystals with direct gaps over 1.2 eV, it missed the refractive index measured below the gap by 3% on average."}, "notes": ["In a magnet one shift for all transitions is crude, and those within an ion's own shell, which colour many such crystals, are missing.", "The onsets share the error of HSE06's gap. In our tests on 44 magnetic insulators of 3d metals, HSE06 missed the measured gap, mostly an edge of absorption, by 0.7 eV on average, and was usually too wide.", "Coordinates of k are in the reciprocal axes of the conventional cell.", "The remaining notes are on the crystal's structure and ground state.", "In our tests on oxides of divalent Mn or Ni, the gap in r²SCAN with a U was mostly too narrow, by up to 1.8 eV.", "r²SCAN+U can choose the wrong magnetic order, or give one to a crystal that really has none."], "caution": "Some of these results are doubtful; see the notes after them.", "values": {"refractive_index_at_long_wavelengths": 1.75, "electronic_permittivity": 3.07, "refractive_index_at_589_nm": 1.77, "refractive_index_at_589_nm_by_polarisation": {"across c": 1.84, "along c": 1.64}, "birefringence_at_long_wavelengths": 0.191, "birefringence_at_589_nm": 0.203, "abbe_number": 48, "onset_of_direct_absorption_at_1_per_μm_eV": 5.27, "onset_above_band_gap_eV": 0.26, "onset_of_direct_absorption_at_10_per_μm_eV": 5.85, "direct_absorption_at_589_nm_per_μm": 0, "efficiency_of_an_ideal_solar_cell_0.5_μm_thick_by_direct_absorption_percent": 0.0}, "structure": {"cell": {"a": 9.537, "c": 7.835}, "sites": [["Sr", "3a", 0, 0, 0], ["Ni", "9d", 0.5462, 0, 0], ["C", "3b", 0, 0, 0.5], ["C", "9e", 0.4515, 0, 0.5], ["O", "9e", 0.588, 0, 0.5], ["O", "9e", 0.8648, 0, 0.5], ["O", "18f", 0.0123, 0.2118, 0.1899]], "relaxed_in": "r²SCAN+U (U = 2.4 eV on Ni)", "starting_structure": "a calculated one from the Alexandria database"}, "ground_state": {"method": "r²SCAN+U", "program": "dft", "energy_above_hull_meV_per_atom": 37, "magnetic_order": "ferrimagnetic", "kind_of_order_is_decided_in_this_method": false}, "notes_on_the_results": {"notes": ["Every transition is moved up by 1.27 eV, which makes the least direct gap 5.20 eV, as in HSE06. The band gap in HSE06 is 5.01 eV, and without a phonon or the flip of a spin nothing is absorbed between the two.", "The transition across r²SCAN+U's least direct gap, at the zone-boundary point k = (0.5, 0.5, 0), is forbidden or nearly so: its Kane energy 2|p|²/m is under 0.01 eV. The first transition at that point whose mean Kane energy is 1 eV or more lies 2.35 eV higher.", "The polarisations' onsets lie close together: their spread, from where one reaches 1 per μm to where all do, is 0.05 eV.", "Up to 12 eV, the mean ε₂, smoothed, has peaks of 1.3 at 6.6 eV and 3.2 at 8.4 eV.", "The order of its spins splits polarisations that the given structure makes alike, so the spread of the onsets is unsure, and the birefringence may owe something to that order.", "The remaining notes are on the crystal's structure and ground state.", "The magnetic order is undecided, since the lowest states are too close to rank with confidence.", "The gap depends on the order: in r²SCAN+U and on the same k-points, another state, with opposed spins and no net moment, has a gap that is 0.06 eV wider."]}, "run_times": {"this_property": ["HSE06 single point with band energies (20 atoms, 3×3×3 k-mesh, bands at 6 k-points, spin-polarised): 64 s on 16 vCPUs (AMD EPYC).", "r²SCAN+U single point with independent-particle optics, 2 runs (20 atoms, 6×6×6 k-mesh, spin-polarised): 1.9 min (1 k-point for the optics, 52 empty bands) and 13 min (70 empty bands) on 16 vCPUs (AMD EPYC).", "Together these used 4.3 vCPU-hours."]}}